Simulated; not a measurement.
{"material": "HfO2 with La on 6.25% of the cation sites and compensating vacancies on 1.56% of the O sites, as a (001) film at +1% biaxial strain", "wanted": "its permittivity, stiffness and piezoelectric constants", "series": ["Fluorite oxides with 2 La on cation sites and 1 anion vacancy, in a cell of 32 formula units, as a (001) film at +1% strain: the host changes", "HfO2 with 2 X on cation sites and 1 anion vacancy, in a cell of 32 formula units, as a (001) film at +1% strain: the element X changes", "HfO2 with 2 La on cation sites and 1 anion vacancy, in a cell of 32 formula units, as a (001) film: the strain changes"], "method": "Plane-wave PAW DFT in our DFT code, at 0 K, in a neutral periodic cell of 32 formula units, Hf30La2O63, with a smooth cutoff centred at 570 eV (510 in HSE06). Structures were searched with the learned potential PET-MAD, and relaxed on the forces of r²SCAN+rVV10. The cations are in one fixed quasi-random arrangement. Vacancies and guest anions are on the lowest sites that a search of each stress-free phase found. The search for the tetragonal phase leans against forms in which Hf and Zr lose their eighth bond, so such a form can lie lower. The film is a bulk cell with no surfaces, whose plane is held at this strain from the same composition's stress-free polar phase (positive is tensile). It can stretch and shear out of that plane. The other phases are clamped to that plane, each in the lowest of the orientations that fit it best. One that wasn't found may last in an orientation that fits less well. Values in r²SCAN, PBEsol and LDA are each relaxed again in that functional, on its own lattice. Gaps are between the last filled and the first empty level on four k-points that include Γ, after a search for lower electronic states, and HSE06's are on the r²SCAN+rVV10 structures. Optical permittivities and Born charges are by perturbation theory, on k-points that our DFT code refines. The ions' harmonic response, the stiffness and the Berry phases are by finite differences on the k-point (¼, ¼, ¼).", "definitions": "Permittivities are relative and at fixed strain, stiffnesses are at fixed field, and piezoelectric constants are the proper ones. All are those of one domain, with no part from moving walls, hopping defects or a change of phase. Axes 1, 2 and 3 are x, y and z, which lie along or near each cell's a, b and c. In the polar phase a is the long axis, and c points along the polarisation as counted from the fluorite structure. The tetragonal phase has a cell like the fluorite's, and its fourfold axis is that of its largest shift, which is usually a. d33f is along the normal of the film, with the plane across it clamped. A mean is a third of the trace. Stiffnesses are the slopes of the stress in the strained state, and C13 is that of σ3. The effective polar frequency is that at which one vibration with all the Born charges' strength would give the ions' part of the permittivity. The shifts are means along axis 3, for a field or a strain along it, and linearity is tested only there. Coordinations are Hoppe's effective ones.", "known_errors": ["Mean errors of r²SCAN+rVV10 against measurements at room temperature, with marks that were set beforehand: monoclinic and polar fluorites' static permittivity, 17% on 4 values (mark 25%); bulk yttria-stabilised zirconia's static permittivity, 21% on 4 values (mark 20%) and 44% on 1 change with doping, which misses; doped tetragonal and cubic films' static permittivity, 41% on 6 values (mark 25%), which misses; yttria-stabilised zirconia's optical permittivity, 9% on 1 value (mark 10%).", "For HfO2 and its alloys alone, the sizes were off by these amounts: static permittivity −31 to +145% (8 values).", "For ZrO2 and its alloys alone, the sizes were off by these amounts: static permittivity −11 to +27% (6 values); optical permittivity +9% (1 value).", "Laboratories differ by up to about half on these permittivities. Stiffnesses, piezoelectric constants, strained films and uncompensated vacancies weren't checked against measurements.", "Against denser k-meshes, in one or two doped cells, the semilocal permittivities, stiffnesses and e33 moved by 0.2% at most, and the shears' e by under 2%, but the one k-point splits tetragonal HfO2's two equal principal values by up to 6%.", "In 16 polar cells VASP, along our DFT code's patterns of shifts, differed on average by 2.9% in the ions' part of ε33, 3.7% in e33 and 0.6% in C33.", "In 3 doped hafnias, the standard deviation between two or three quasi-random arrangements was 0 to 2% in the monoclinic phase's mean static permittivity, 1 to 5% in the polar one's, 18 to 39% in the tetragonal one's and 7 to 43% in e33.", "In 5 doped zirconias, the standard deviation between two or three quasi-random arrangements was 0 to 1% in the monoclinic phase's mean static permittivity, 1 to 10% in the polar one's, 2 to 7% in the tetragonal one's and 3 to 32% in e33."], "phases": {"polar orthorhombic (Pca2₁)": {"mean_static_permittivity": {"r²SCAN+rVV10": 23.0, "r²SCAN": 24.0, "PBEsol": 24.4, "LDA": 22.9}, "static_permittivity_normal_to_the_film": {"r²SCAN+rVV10": 23.8, "r²SCAN": 24.9, "PBEsol": 24.8, "LDA": 23.1}, "static_permittivity_11_22_33": {"r²SCAN+rVV10": [20.6, 24.7, 23.8], "r²SCAN": [21.3, 26.0, 24.9], "PBEsol": [21.8, 26.7, 24.8], "LDA": [20.6, 25.0, 23.1]}, "mean_optical_permittivity": {"r²SCAN+rVV10": 4.7, "r²SCAN": 4.67, "PBEsol": 5.1, "LDA": 5.13}, "e33_C_per_m2": {"r²SCAN+rVV10": -1.74, "r²SCAN": -1.71, "PBEsol": -1.68, "LDA": -1.77}, "e31_C_per_m2": {"r²SCAN+rVV10": -2.2, "r²SCAN": -2.68, "PBEsol": -2.14, "LDA": -1.68}, "e32_C_per_m2": {"r²SCAN+rVV10": -1.65, "r²SCAN": -1.75, "PBEsol": -1.59, "LDA": -1.49}, "e15_C_per_m2": {"r²SCAN+rVV10": -0.48, "r²SCAN": -0.63, "PBEsol": -0.46, "LDA": -0.33}, "e24_C_per_m2": {"r²SCAN+rVV10": 0.48, "r²SCAN": 0.42, "PBEsol": 0.51, "LDA": 0.57}, "d33f_pm_per_V": {"r²SCAN+rVV10": -4.91, "r²SCAN": -4.82, "PBEsol": -4.93, "LDA": -5.01}, "C11_C22_C33_GPa": {"r²SCAN+rVV10": [315, 366, 361], "r²SCAN": [274, 361, 361], "PBEsol": [302, 352, 346], "LDA": [350, 372, 359]}, "C23_C13_C12_GPa": {"r²SCAN+rVV10": [117, 93, 113], "r²SCAN": [114, 79, 97], "PBEsol": [115, 93, 111], "LDA": [125, 113, 132]}, "C44_C55_C66_GPa": {"r²SCAN+rVV10": [90, 76, 110], "r²SCAN": [87, 66, 103], "PBEsol": [83, 70, 103], "LDA": [89, 82, 114]}, "gap_eV": {"r²SCAN+rVV10": 3.95, "r²SCAN": 4.01, "PBEsol": 3.49, "LDA": 3.45, "HSE06": 5.02}, "lattice_constants_A": {"r²SCAN+rVV10": [5.316, 5.094, 5.06], "r²SCAN": [5.334, 5.107, 5.077], "PBEsol": [5.312, 5.094, 5.057], "LDA": [5.263, 5.053, 5.009]}, "what_explains_them_in_r²SCAN+rVV10": {"angles_deg": [89.8, 89.9, 90.0], "volume_per_cation_site_A3": 34.26, "density_g_per_cm3": 10.059, "by_element": {"La": {"coordination": 6.5, "bond_A": 2.396, "bader_charge_e": 2.14, "mean_born_charge_e": 4.28, "shift_against_O_pm_per_MV_per_cm": 0.89, "shift_against_O_pm_per_percent_of_strain": -2.08}, "Hf": {"coordination": 6.6, "bond_A": 2.135, "bader_charge_e": 2.73, "mean_born_charge_e": 5.17, "shift_against_O_pm_per_MV_per_cm": 0.8, "shift_against_O_pm_per_percent_of_strain": -1.17}, "O": {"coordination": 3.3, "bond_A": 2.141, "bader_charge_e": -1.37, "mean_born_charge_e": -2.6}}, "mean_stress_in_the_plane_GPa": 4.2, "anions'_mean_polar_shift_A": 0.267, "vacancies'_and_guest_anions'_sites": [{"what": "anion vacancy", "bonded_sites": ["Hf", "Hf", "La"], "nearest_dopant_A": 2.0}], "effective_polar_frequency_per_cm": 286, "ions'_part_of_the_permittivity_33": {"linear": 19.1, "between fields of ±1 MV/cm": 19.1}, "with_the_ions_clamped": {"e33_C_per_m2": 0.56, "C33_GPa": 427}, "ions'_part_of_e33_C_per_m2": {"linear": -2.3, "between strains of ±0.5%": -2.31}}}, "tetragonal (P4₂/nmc)": {"not_found": "It relaxed to a structure nearer to the monoclinic phase. It ended 0.20 Å rms from the pure monoclinic phase, with 0 atoms over 0.7 Å from its sites, and 26% of the way to the tetragonal phase."}, "monoclinic (P2₁/c)": {"orientation": "It has its long axis (when stress-free) along the film's normal and its twofold axis in the film's plane.", "mean_static_permittivity": {"r²SCAN+rVV10": 18.7, "r²SCAN": 19.3, "PBEsol": 19.7, "LDA": 18.6}, "static_permittivity_normal_to_the_film": {"r²SCAN+rVV10": 15.8, "r²SCAN": 16.4, "PBEsol": 16.5, "LDA": 15.6}, "static_permittivity's_principal_values": {"r²SCAN+rVV10": [15.5, 20.1, 20.4], "r²SCAN": [16.0, 20.7, 21.1], "PBEsol": [16.2, 21.2, 21.5], "LDA": [15.3, 20.0, 20.6]}, "mean_optical_permittivity": {"r²SCAN+rVV10": 4.6, "r²SCAN": 4.56, "PBEsol": 4.96, "LDA": 5.0}, "gap_eV": {"r²SCAN+rVV10": 4.12, "r²SCAN": 4.17, "PBEsol": 3.62, "LDA": 3.57, "HSE06": 5.18}, "lattice_constants_A": {"r²SCAN+rVV10": [5.316, 5.094, 5.225], "r²SCAN": [5.334, 5.107, 5.259], "PBEsol": [5.312, 5.094, 5.242], "LDA": [5.263, 5.053, 5.184]}, "what_explains_them_in_r²SCAN+rVV10": {"angles_deg": [98.5, 90.0, 90.0], "volume_per_cation_site_A3": 34.98, "density_g_per_cm3": 9.852, "by_element": {"La": {"coordination": 6.1, "bond_A": 2.366, "bader_charge_e": 2.14, "mean_born_charge_e": 4.29, "shift_against_O_pm_per_MV_per_cm": 0.66}, "Hf": {"coordination": 6.6, "bond_A": 2.134, "bader_charge_e": 2.72, "mean_born_charge_e": 5.11, "shift_against_O_pm_per_MV_per_cm": 0.46}, "O": {"coordination": 3.4, "bond_A": 2.14, "bader_charge_e": -1.36, "mean_born_charge_e": -2.57}}, "mean_stress_in_the_plane_GPa": 3.3, "vacancies'_and_guest_anions'_sites": [{"what": "anion vacancy", "bonded_sites": ["Hf", "Hf", "La"], "nearest_dopant_A": 2.1}], "effective_polar_frequency_per_cm": 323, "ions'_part_of_the_permittivity_33": {"linear": 11.4, "between fields of ±1 MV/cm": 11.4}}}}, "changes": {"from": "HfO2 with La on 6.25% of the cation sites and compensating vacancies on 1.56% of the O sites, as a (001) film at 0% biaxial strain", "the polar phase's static permittivity normal to the film": {"r²SCAN+rVV10": 0.8, "r²SCAN": 1.1, "PBEsol": 0.8, "LDA": 0.5, "methods_agree_on_the_sign": "yes"}, "the polar phase's e33, in C/m²": {"r²SCAN+rVV10": -0.29, "r²SCAN": -0.36, "PBEsol": -0.29, "LDA": -0.24, "methods_agree_on_the_sign": "yes"}, "the polar phase's d33 with its plane clamped, in pm/V": {"r²SCAN+rVV10": -0.99, "r²SCAN": -1.19, "PBEsol": -1.02, "LDA": -0.86, "methods_agree_on_the_sign": "yes"}, "the monoclinic phase's static permittivity normal to the film, with its long axis (when stress-free) along the film's normal and its twofold axis in the film's plane": {"r²SCAN+rVV10": 0.2, "r²SCAN": 0.4, "PBEsol": 0.3, "LDA": 0.3, "methods_agree_on_the_sign": "too close to tell"}}, "r²SCAN+rVV10_structure_of_the_polar_phase": {"cell_A": [[10.632, 0.0, 0.0], [0.0, 10.188, 0.0], [0.01, 0.04, 10.12]], "fractional_positions": {"La": "0.9935 0.0003 0.9954; 0.7539 0.5064 0.7526", "Hf": "0.9848 0.9911 0.5004; 0.0212 0.7521 0.7450; 0.0202 0.7555 0.2481; 0.9881 0.4887 0.0005; 0.9833 0.4908 0.4969; 0.0130 0.2599 0.7481; 0.0172 0.2628 0.2551; 0.7650 0.9857 0.7427; 0.7665 0.9960 0.2560; 0.7393 0.7680 0.0201; 0.7358 0.7611 0.4935; 0.7668 0.4908 0.2482; 0.7316 0.2558 0.0010; 0.7335 0.2557 0.4993; 0.4843 0.9913 0.9986; 0.4821 0.9937 0.4968; 0.4984 0.7643 0.7414; 0.5153 0.7575 0.2483; 0.4858 0.4890 0.0056; 0.4863 0.4874 0.5038; 0.5138 0.2511 0.7507; 0.5167 0.2577 0.2511; 0.2605 0.9913 0.7503; 0.2672 0.9920 0.2490; 0.2379 0.7525 0.9987; 0.2334 0.7571 0.4968; 0.2669 0.4850 0.7484; 0.2693 0.4914 0.2538; 0.2346 0.2627 0.0050; 0.2335 0.2555 0.5001", "O": "0.8510 0.8379 0.8672; 0.8867 0.8517 0.6235; 0.8670 0.8590 0.3774; 0.8761 0.8464 0.1357; 0.9492 0.5877 0.8207; 0.8266 0.5975 0.5498; 0.9369 0.5867 0.3099; 0.8117 0.5856 0.0518; 0.8728 0.3394 0.8819; 0.8856 0.3543 0.6210; 0.8632 0.3577 0.3759; 0.8865 0.3619 0.1301; 0.9259 0.0866 0.7881; 0.8100 0.0817 0.5585; 0.9348 0.0926 0.3201; 0.8063 0.0970 0.0841; 0.6114 0.8592 0.8768; 0.6294 0.8878 0.6252; 0.6123 0.8909 0.3761; 0.6331 0.9008 0.1286; 0.5837 0.6460 0.5919; 0.6864 0.6628 0.3158; 0.5735 0.6556 0.0734; 0.6055 0.3763 0.8829; 0.6263 0.3784 0.6212; 0.6171 0.3958 0.3744; 0.6355 0.3913 0.1273; 0.6765 0.1422 0.8290; 0.5670 0.1508 0.5744; 0.6788 0.1594 0.3247; 0.5601 0.1585 0.0742; 0.3630 0.8563 0.8719; 0.3798 0.8582 0.6193; 0.3636 0.8560 0.3715; 0.3914 0.8561 0.1212; 0.4585 0.5900 0.8263; 0.3275 0.5954 0.5774; 0.4366 0.5929 0.3278; 0.3241 0.5912 0.0761; 0.3636 0.3583 0.8761; 0.3843 0.3535 0.6266; 0.3677 0.3571 0.3786; 0.3842 0.3549 0.1286; 0.4293 0.0855 0.8201; 0.3164 0.0915 0.5734; 0.4324 0.0915 0.3224; 0.3161 0.0877 0.0692; 0.1247 0.8761 0.8639; 0.1354 0.8929 0.6196; 0.1139 0.8920 0.3742; 0.1485 0.8798 0.1309; 0.1958 0.6504 0.8208; 0.0740 0.6545 0.5698; 0.1846 0.6559 0.3233; 0.0671 0.6601 0.0673; 0.1182 0.3895 0.8769; 0.1367 0.3915 0.6274; 0.1180 0.3934 0.3778; 0.1390 0.4064 0.1280; 0.1733 0.1493 0.8323; 0.0673 0.1601 0.5677; 0.1856 0.1581 0.3238; 0.0754 0.1811 0.0846"}}, "run_times": ["one phase's search with PET-MAD, and its r²SCAN+rVV10 relaxations in our DFT code, 3 runs (95 atoms): 858 to 1,391 s each on 4 vCPUs (AMD EPYC).", "one phase's search with PET-MAD, and its r²SCAN+rVV10 relaxations in our DFT code, 3 runs (95 atoms): 836 to 1,743 s each on 8 vCPUs (AMD EPYC).", "one phase's r²SCAN+rVV10 relaxations in our DFT code as a clamped film, with starts and steps from PET-MAD, 3 runs (95 atoms): 130 to 838 s each on 8 vCPUs (AMD EPYC, Intel Xeon).", "r²SCAN+rVV10 relaxations and responses to fields and strains, for 2 phases, in our DFT code (95 atoms): 2,447 s on 16 vCPUs (AMD EPYC).", "the phases relaxed again in r²SCAN, in our DFT code, with steps from PET-MAD (95 atoms): 717 s on 8 vCPUs (Intel Xeon).", "r²SCAN relaxations and responses to fields and strains, for 2 phases, in our DFT code (95 atoms): 2,322 s on 16 vCPUs (Intel Xeon).", "the phases relaxed again in PBEsol, in our DFT code, with steps from PET-MAD (95 atoms): 541 s on 8 vCPUs (Intel Xeon).", "PBEsol relaxations and responses to fields and strains, for 2 phases, in our DFT code (95 atoms): 1,610 s on 16 vCPUs (Intel Xeon).", "the phases relaxed again in LDA, in our DFT code, with steps from PET-MAD (95 atoms): 512 s on 8 vCPUs (Intel Xeon).", "LDA relaxations and responses to fields and strains, for 2 phases, in our DFT code (95 atoms): 2,331 s on 16 vCPUs (Intel Xeon).", "HSE06 single points in our DFT code, with a search for lower electronic states (95 atoms): 24 s on one H100."]}